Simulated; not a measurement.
{"formula": "Zr11Pt4Zn9", "space_group": "Cmmm", "property": "relaxed structure and formation energy", "method": {"name": "r²SCAN", "program": "dft", "known_error": "On alloys and other crystals with few anions or none in our tests, it missed measured formation enthalpies by 0.05 eV per atom and volumes by 1.5% on average. Its competing phases and elements may have used any of our builds. Put on one zero, their energies agreed within 0.13 meV per atom in nine of ten, but about one magnetic run in fifty ended in another state."}, "notes": ["The values with spin–orbit coupling rest on a further run, with no atom moved and the spins started along c. All the others leave it out.", "The hull is built from a list of measured and predicted phases of these elements, in the same method. Most of those were relaxed by a learned potential and then loosely by DFT, which in a few left the potential's cell as it was.", "In our tests the cohesive energies of 22 transition metals missed by 0.4 eV per atom on average, and a compound carries its elements' errors in proportion.", "The states at the Fermi level are averaged over about 0.1 eV.", "A label such as Zr1 counts that element's sites, in the structure's order.", "The formation energy is relative to ω-Zr (lower in r²SCAN than its usual form), fcc Pt and hcp Zn.", "Our list of phases has no other structure of this formula, so none was compared."], "caution": "Some of these results are doubtful; see the notes after them.", "values": {"formation_energy_eV_per_atom": -0.574, "energy_above_hull_meV_per_atom": 56, "cohesive_energy_eV_per_atom": 4.68, "band_gap_eV": 0.0, "states_at_fermi_level_per_eV_per_atom": 0.52, "unenhanced_sommerfeld_coefficient_mJ_per_K2_per_mol_of_atoms": 1.23, "density_g_per_cm3": 8.82, "volume_Å3_per_atom": 18.62, "magnetic_order": "ferromagnetic", "kind_of_order_is_decided_in_this_method": false, "net_moment_μB_per_formula_unit": 1.12, "formation_energy_with_spin_orbit_eV_per_atom": -0.574, "band_gap_with_spin_orbit_eV": 0.0, "states_at_fermi_level_with_spin_orbit_per_eV_per_atom": 0.53, "dimensions_of_bonding": 3, "is_polar": false, "nearest_neighbours_Å": {"Zr–Pt": 2.7, "Zn–Zn": 2.78, "Pt–Zn": 2.83, "Zr–Zn": 2.85}, "neighbours": {"Zr1": "8 Zn at 2.85 Å and 6 Zr (4 at 3.37 and 2 at 3.74 Å)", "Zr2": "4 Pt at 2.74 Å, 6 Zn (4 at 3.00 and 2 at 3.30 Å) and 5 Zr (2 at 3.37, 2 at 3.57 and 1 at 3.74 Å)", "Zr3": "8 Zn (4 at 2.92 and 4 at 3.08 Å) and 5 Zr (2 at 3.05 and 3 at 3.37 Å)", "Zr4": "4 Pt at 2.76 Å, 6 Zn (4 at 2.96 and 2 at 3.24 Å) and 4 Zr (2 at 3.37 and 2 at 3.61 Å)", "Zr5": "2 Pt at 2.70 Å, 6 Zn (2 at 2.93, 2 at 2.98 and 2 at 3.01 Å) and 6 Zr at 3.05 to 3.61 Å", "Pt": "6 Zr (2 at 2.70, 2 at 2.74 and 2 at 2.76 Å) and 3 Zn (2 at 2.83 and 1 at 2.87 Å)", "Zn1": "4 Pt at 2.87 Å and 8 Zr (4 at 3.24 and 4 at 3.30 Å)", "Zn2 and Zn3": "1 Zn at 2.78 to 2.97 Å, 1 Pt at 2.83 Å and 8 Zr at 2.85 to 3.08 Å"}, "shortest_distances_of_other_pairs_Å": {"Pt–Pt": 3.37}, "lowest_mixture_of_other_formulas": [{"formula": "ZrZn", "space_group": "Pm-3m", "share_of_atoms": 0.417, "formation_energy_eV_per_atom": -0.322, "structure_is_from": "the Materials Project"}, {"formula": "ZrPt", "space_group": "Cmcm", "share_of_atoms": 0.333, "formation_energy_eV_per_atom": -1.207, "structure_is_from": "the Materials Project"}, {"formula": "ZrZn2", "space_group": "Fd-3m", "share_of_atoms": 0.25, "formation_energy_eV_per_atom": -0.374, "structure_is_from": "the Materials Project"}], "energy_above_that_mixture_meV_per_atom": 56}, "structure": {"cell": {"a": 13.168, "b": 20.127, "c": 3.372}, "sites": [["Zr", "2a", 0, 0, 0], ["Zr", "4g", 0.2843, 0, 0], ["Zr", "4i", 0, 0.1675, 0], ["Zr", "4i", 0, 0.3625, 0], ["Zr", "8p", 0.2315, 0.1738, 0], ["Pt", "8q", 0.1555, 0.4001, 0.5], ["Zn", "2c", 0.5, 0, 0.5], ["Zn", "8q", 0.1056, 0.2635, 0.5], ["Zn", "8q", 0.1334, 0.0737, 0.5]], "relaxed_in": "r²SCAN", "before_relaxation": {"source": "a calculated one from the Alexandria database", "space_group": "Cmmm", "cell": {"a": 13.237, "b": 20.324, "c": 3.371}, "sites": [["Zr", "2a", 0, 0, 0], ["Zr", "4g", 0.2763, 0, 0], ["Zr", "4i", 0, 0.1681, 0], ["Zr", "4i", 0, 0.3612, 0], ["Zr", "8p", 0.2318, 0.1745, 0], ["Pt", "8q", 0.1554, 0.4013, 0.5], ["Zn", "2c", 0.5, 0, 0.5], ["Zn", "8q", 0.1067, 0.2635, 0.5], ["Zn", "8q", 0.1306, 0.0766, 0.5]]}}, "notes_on_the_results": {"notes": ["DFT reaches this structure both by itself and after a learned potential has taken the relaxation's first steps. No distortion of lower symmetry was looked for, except any that an order of spins or orbitals brings, so the crystal may be unstable against one.", "The magnetic order is undecided, since the lowest states are too close to rank with confidence. DFT often gives a metal weak moments that the real one lacks, so this one's may not be real."]}, "run_times": {"relaxation_and_ground_state": ["The learned potential PET-MAD, first guess at the structure, which DFT may not use (24 atoms): 7 s on 4 vCPUs (AMD EPYC).", "r²SCAN single point, 2 runs (24 atoms, 24 k-points, spin-polarised): 39 to 46 s each on 4 vCPUs (Intel Xeon).", "r²SCAN single point, 24 runs: from 11 s (24 atoms, 99 k-points, light settings) to 3.7 min (48 atoms, 72 k-points, spin-polarised, light settings) on 16 vCPUs, summing to 31 min.", "r²SCAN relaxation, 2 runs (24 atoms, spin-polarised): 43 s (40 k-points, 5 steps) and 99 s (99 k-points, 7 steps) on 16 vCPUs (Intel Xeon).", "r²SCAN single point with band energies (24 atoms, 192 k-points, bands at 111 k-points, spin-polarised): 2.4 min on 16 vCPUs (Intel Xeon).", "r²SCAN single point with density of states (24 atoms, 81 k-points, 648-point k-mesh for the density of states, spin-polarised): 65 s on 16 vCPUs (Intel Xeon).", "r²SCAN+SOC single point with density of states (24 atoms, 81 k-points, 648-point k-mesh for the density of states): 3.8 min on 16 vCPUs (Intel Xeon).", "Together these used 11 vCPU-hours."]}}